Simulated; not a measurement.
{"formula": "Li2GeO3", "space_group": "Cmc2_1", "property": "the elastic constants, and the bulk, shear and Young's moduli", "method": {"name": "small strains, starting from the crystal as relaxed in SCAN", "program": "VASP 6.6.1", "run_in": "SCAN", "as_run": ["VASP strained the relaxed crystal, in SCAN."], "in_general": "The cell is strained slightly along each independent direction, its atoms are relaxed, and the elastic constants are read from the stresses, in the ground state's own method and magnetic order. The moduli are Hill's means for a dense polycrystal at 0 K. They say how a perfect crystal gives at first, and nothing of when it yields or breaks. Our DFT code, VASP or ABINIT gives the forces and stresses, and our own scripts fit the constants to them. Outside our DFT code they also relax the atoms, and they correct VASP's stress for its cutoff."}, "notes": ["VASP strained the relaxed crystal, in SCAN."], "values": {"bulk_modulus_in_GPa": 78, "shear_modulus_in_GPa": 45, "Young's_modulus_in_GPa": 113}, "structure": {"cell": {"a": 9.579, "b": 5.446, "c": 4.85}, "sites": [["Li", "8b", 0.175, 0.1587, 0], ["Ge", "4a", 0, 0.3207, 0.4921], ["O", "4a", 0, 0.3644, 0.8641], ["O", "8b", 0.1536, 0.1809, 0.3978]], "relaxed_in": "SCAN", "starting_structure": "a measured one from the Crystallography Open Database"}, "notes_on_the_results": {"notes": ["Elastic constants in GPa (atoms relaxed under strains of about 1%, x along a and y in the plane of a and b): C₁₁ = 137, C₁₂ = 48.5, C₁₃ = 51.8, C₂₂ = 124, C₂₃ = 48.4, C₃₃ = 145, C₄₄ = 55.5, C₅₅ = 47.2, C₆₆ = 37.8.", "A polycrystal, by Hill's mean: bulk modulus 78.0 GPa, shear modulus 44.9 GPa, Young's modulus 113 GPa, Poisson's ratio 0.26."]}, "run_times": {"this_calculation": ["The learned potential PET-OMat, finite-difference Hessian to precondition DFT's relaxation, 7 runs (12 atoms): 9 to 16 s each on 4 vCPUs (AMD EPYC), summing to 1.7 min.", "VASP, SCAN relaxation in a fixed cell for the elastic constants, 7 runs (12 atoms, 144 k-points): from 8.1 min (6 steps) to 25 min (12 steps) on 16 vCPUs (AMD EPYC), summing to 97 min.", "Together these used 26 vCPU-hours."]}}